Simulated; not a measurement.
{"formula": "Ba3CaMo2O9", "space_group": "C2", "property": "piezoelectric response", "method": {"name": "r²SCAN+U (U = 2.7 eV on Mo), from the Berry phases and stresses of strained cells, the Born charges and the vibrations at Γ, at 0 K, with those charges from Berry phases, and with the electronic permittivity in HSE06, in its magnetic order", "program": "dft", "known_error": "In our tests of r²SCAN on three crystals like wurtzite, d₃₃ was 2 to 20% from the measured one, and a soft crystal's coefficients, or those whose electrons' and atoms' parts largely cancel, can be much further off; none of those tests was on a magnet."}, "notes": ["Perturbation theory here doesn't take r²SCAN with spin, so the electronic permittivity, on which k² and g rest in part, is HSE06's. In our tests HSE06's electronic permittivity was 5% below the measured one in MnO, and 7 to 25% below PBEsol+U's in four oxides.", "The coefficients are the independent ones of one domain, in Voigt's notation, with x along a and y in the plane of a and b. e is for a held strain, and d for a free crystal. Both change sign in the inverted crystal.", "The remaining notes are on the crystal's structure and ground state.", "The gap in r²SCAN+U may be too narrow, but a U on Mo or W can also open a gap in a crystal that is really a metal.", "r²SCAN+U can choose the wrong magnetic order, or give one to a crystal that really has none.", "A U can give moments to a compound with one d electron that really has none, as it does the metal SrVO₃, and VO₂, whose ions really pair.", "With a U, an order of the d orbitals can distort a crystal far more than it really does."], "caution": "Some of these results are doubtful; see the notes after them.", "values": {"largest_longitudinal_e_C_per_m2": 1.13, "largest_longitudinal_d_pC_per_N": 5.3, "largest_shear_d_pC_per_N": 9.1, "size_of_hydrostatic_d_pC_per_N": 7.7, "largest_longitudinal_g_mV_m_per_N": 20.0, "largest_thickness_coupling_k2_percent": 2.1, "largest_shear_thickness_coupling_k2_percent": 2.6, "largest_clamped_film_e31f_C_per_m2": 0.98, "largest_harvesting_figure_GPa": 3.3, "e_C_per_m2": {"e14": -0.18, "e16": -0.45, "e21": -0.96, "e22": -0.57, "e23": -1.18, "e25": -0.02, "e34": -0.63, "e36": -0.13}, "d_pC_per_N": {"d14": -1.8, "d16": -6.3, "d21": -2.9, "d22": 0.0, "d23": -4.8, "d25": -0.4, "d34": -8.4, "d36": -1.0}, "elastic_constants_GPa": {"C11": 217, "C12": 68.2, "C13": 70.3, "C22": 216, "C23": 75.6, "C33": 202, "C44": 75.0, "C55": 78.0, "C66": 70.0, "C15": -9.7, "C25": 12.5, "C35": 3.4, "C46": 7.4}}, "structure": {"cell": {"a": 10.27, "b": 5.846, "c": 7.241, "beta": 90.74}, "sites": [["Ba", "2a", 0, 0, 0], ["Ba", "4c", 0.1671, 0.4936, 0.3319], ["Ca", "2b", 0, 0.996, 0.5], ["Mo", "4c", 0.1653, 0.4944, 0.8327], ["O", "2a", 0, 0.5008, 0], ["O", "4c", 0.0874, 0.263, 0.6848], ["O", "4c", 0.0919, 0.7333, 0.6954], ["O", "4c", 0.1796, 0.9895, 0.3193], ["O", "4c", 0.2452, 0.2808, 0.0043]], "relaxed_in": "r²SCAN+U (U = 2.7 eV on Mo)", "starting_structure": "a calculated one from the Alexandria database"}, "ground_state": {"method": "r²SCAN+U", "program": "dft", "energy_above_hull_meV_per_atom": 10, "magnetic_order": "antiferromagnetic"}, "notes_on_the_results": {"notes": ["The longitudinal e is largest in size along (x, y, z) = (0.31, 0.65, 0.69), at −1.13 C/m². Of that, +0.15 comes from the electrons with the atoms held, and −1.28 from the atoms' shifts.", "A plate's most nearly longitudinal thickness vibration has a coupling k² of up to 2.1%, with the plate's normal along (x, y, z) = (0.20, 0.63, 0.75). Along it, the static permittivity with the cell held is 29.4, and the stiffness against stretching is 223 GPa. A shear thickness vibration's k² is up to 2.6%, with the normal along (x, y, z) = (0.39, 0.00, 0.92). Its motion is along (x, y, z) = (0.00, 1.00, 0.00), with an e of 0.72 C/m² in size and a stiffness at zero field of 79.6 GPa. The static permittivity along that normal is 27.8.", "In a film that its substrate holds in the plane, the transverse coefficient e₃₁,f, which is the charge on its faces for a stretch in the plane, is up to 0.98 C/m² in size, with the film's normal along b. With that normal, e₃₁,f is −0.98 C/m² for a stretch along (x, y, z) = (−0.07, 0.00, 1.00), against −0.78 for one across that. Of the −0.98, +0.05 comes from the electrons with the atoms held, and −1.03 from the atoms' shifts. The harvesting figure e₃₁,f²/ε is up to 3.3 GPa, with the normal along b, where the film's relative permittivity is 32.8.", "In size, the largest longitudinal d is 5.3 pC/N, along (x, y, z) = (0.27, 0.58, 0.77). The largest voltage coefficient g of a plate with electrodes on its faces, which is d over the free crystal's permittivity, both along its normal, is 20.0 mV m/N, along (x, y, z) = (0.18, 0.55, 0.81). The largest shear coefficient of any cut is 9.1 pC/N in size, with the field along (x, y, z) = (0.45, 0.00, 0.89), and the shear in a plane that contains the field. The hydrostatic coefficient, which is the polarisation that an equal pressure on all sides gives, is 7.7 pC/N in size. For a field along the polar axis, in whichever sense gives the larger result, the least of the three principal strain coefficients is 0.0 pC/N. That is no further from zero than its error of 0.8 pC/N, so its sign isn't settled.", "For comparison, the crystal was relaxed again and calculated wholly in PBEsol, with a U of 4.38 eV on Mo. Its volume there is 2.3% smaller. Its gap on the k-mesh is then 0.88 eV. That gives a largest longitudinal e of 1.01 C/m² and d of 5.2 pC/N. That relaxation, and any run in PBEsol with phonons or Berry phases, count in this record's times, but not in its values.", "The remaining notes are on the crystal's structure and ground state.", "The crystal's relaxation began in space group P-3m1 with 15 atoms in the primitive cell, and didn't keep that symmetry."]}, "run_times": {"this_property": ["r²SCAN+U finite-difference Γ-point phonons with their ground state (30 atoms, 60 k-points, spin-polarised): 44 min on 16 vCPUs (Intel Xeon).", "r²SCAN+U single point with Berry-phase polarisation, 55 runs (30 atoms, spin-polarised): from 25 s (120 k-points) to 5.4 min (140 k-points) on 16 vCPUs, summing to 2.3 h.", "HSE06 single point (30 atoms, 18 k-points, spin-polarised): 11 min on 16 vCPUs (Intel Xeon).", "HSE06 DFPT permittivity and Born charges with their ground state (30 atoms, 18 k-points, further k-points of its own for the field's response, spin-polarised): 17 min on 32 vCPUs (Intel Xeon).", "PBEsol+U single point, 2 runs (30 atoms, 24 k-points, spin-polarised): 32 to 37 s each on 4 vCPUs (AMD EPYC).", "PBEsol+U single point, 2 runs (30 atoms, spin-polarised): 25 s (90 k-points) and 32 s (128 k-points) on 16 vCPUs (AMD EPYC).", "PBEsol+U search for the lowest filling of the orbitals (30 atoms, 8 k-points, spin-polarised, light settings): 2.1 min on 4 vCPUs (AMD EPYC).", "PBEsol+U relaxation (30 atoms, 48 k-points, spin-polarised, 9 steps): 47 s on 16 vCPUs (AMD EPYC).", "PBEsol+U single point with band energies, 3 runs (30 atoms, 90 k-points, spin-polarised): from 42 s (bands at 20 k-points) to 91 s (bands at 119 k-points) on 16 vCPUs (AMD EPYC), summing to 3.0 min.", "PBEsol+U DFPT Γ-point phonons, permittivity and Born charges with their ground state (30 atoms, 60 k-points, further k-points of its own for the field's response, spin-polarised): 3.5 min on 16 vCPUs (AMD EPYC).", "PBEsol+U DFPT Γ-point phonons with their ground state (30 atoms, 224 k-points, spin-polarised): 30 min on 16 vCPUs (Intel Xeon).", "PBEsol+U single point with Berry-phase polarisation, 9 runs (30 atoms, 280 k-points, spin-polarised): 35 s to 4.4 min each on 16 vCPUs, summing to 22 min.", "Together these used 77 vCPU-hours."]}}